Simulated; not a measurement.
{"formula": "V2Ni9Ga", "space_group": "P4/mmm", "property": "relaxed structure and formation energy", "method": {"name": "r²SCAN", "program": "dft", "known_error": "On magnetic metals in our tests, it missed measured formation enthalpies by 0.08 eV per atom and volumes by 2% on average. Its competing phases and elements may have used any of our builds. Put on one zero, their energies agreed within 0.13 meV per atom in nine of ten, but about one magnetic run in fifty ended in another state."}, "notes": ["A learned potential took the relaxation's first steps, and DFT finished it. No distortion of lower symmetry was looked for, except any that an order of spins or orbitals brings, so the crystal may be unstable against one.", "The hull is built from a list of measured and predicted phases of these elements, in the same method. Most of those were relaxed by a learned potential and then loosely by DFT, which in a few left the potential's cell as it was.", "In our tests the cohesive energies of 22 transition metals missed by 0.4 eV per atom on average, and a compound carries its elements' errors in proportion.", "The states at the Fermi level are averaged over about 0.1 eV.", "A label such as Ni1 counts that element's sites, in the structure's order.", "The formation energy is relative to bcc V, ferromagnetic fcc Ni and α-Ga.", "Our list of phases has no other structure of this formula, so none was compared."], "caution": "Some of these results are doubtful; see the notes after them.", "structure": {"cell": {"a": 3.521, "c": 10.579}, "sites": [["V", "2g", 0, 0, 0.3305], ["Ni", "1c", 0.5, 0.5, 0], ["Ni", "2e", 0, 0.5, 0.5], ["Ni", "2h", 0.5, 0.5, 0.3352], ["Ni", "4i", 0, 0.5, 0.1711], ["Ga", "1a", 0, 0, 0]], "relaxed_in": "r²SCAN", "before_relaxation": {"source": "a calculated one from the Alexandria database", "space_group": "P4/mmm", "cell": {"a": 3.564, "c": 10.692}, "sites": [["V", "2g", 0, 0, 0.3306], ["Ni", "1c", 0.5, 0.5, 0], ["Ni", "2e", 0, 0.5, 0.5], ["Ni", "2h", 0.5, 0.5, 0.3357], ["Ni", "4i", 0, 0.5, 0.172], ["Ga", "1a", 0, 0, 0]]}}, "values": {"formation_energy_eV_per_atom": -0.237, "energy_above_hull_meV_per_atom": 23, "cohesive_energy_eV_per_atom": 4.74, "band_gap_eV": 0.0, "states_at_fermi_level_per_eV_per_atom": 0.65, "unenhanced_sommerfeld_coefficient_mJ_per_K2_per_mol_of_atoms": 1.53, "density_g_per_cm3": 8.86, "volume_Å3_per_atom": 10.93, "magnetic_order": "ferromagnetic", "kind_of_order_is_decided_in_this_method": false, "net_moment_μB_per_formula_unit": 0.89, "dimensions_of_bonding": 3, "is_polar": false, "nearest_neighbours_Å": {"V–Ni": 2.44, "Ni–Ni": 2.47, "Ni–Ga": 2.49}, "neighbours": {"V": "12 Ni (4 at 2.44, 4 at 2.49 and 4 at 2.51 Å) [cuboctahedron]", "Ni1": "4 Ga at 2.49 Å and 8 Ni at 2.52 Å [cuboctahedron]", "Ni2": "8 Ni (4 at 2.48 and 4 at 2.49 Å) and 4 V at 2.51 Å [cuboctahedron]", "Ni3": "8 Ni (4 at 2.47 and 4 at 2.48 Å) and 4 V at 2.49 Å [cuboctahedron]", "Ni4": "2 V at 2.44 Å, 8 Ni (2 at 2.47, 4 at 2.49 and 2 at 2.52 Å) and 2 Ga at 2.52 Å [cuboctahedron]", "Ga": "12 Ni (4 at 2.49 and 8 at 2.52 Å) [cuboctahedron]"}, "shortest_distances_of_other_pairs_Å": {"V–Ga": 3.5, "V–V": 3.52, "Ga–Ga": 3.52}, "lowest_mixture_of_other_formulas": [{"formula": "VNi6Ga", "space_group": "P4/mmm", "share_of_atoms": 0.667, "formation_energy_eV_per_atom": -0.279, "structure_is_from": "the Materials Project"}, {"formula": "VNi3", "space_group": "I4/mmm", "share_of_atoms": 0.333, "formation_energy_eV_per_atom": -0.223, "structure_is_from": "the Materials Project"}], "energy_above_that_mixture_meV_per_atom": 23}, "notes_on_the_results": {"notes": ["The relaxed crystal is itself among the listed phases, one from Alexandria.", "The magnetic order is undecided, since the lowest states are too close to rank with confidence. DFT often gives a metal weak moments that the real one lacks, so this one's may not be real."]}, "run_times": {"relaxation_and_ground_state": ["The learned potential PET-OMat, first guess at the structure, which DFT may not use (12 atoms): 10 s on 4 vCPUs (Intel Xeon).", "r²SCAN single point, 4 runs (12 atoms): from 9 s (256 k-points, light settings) to 34 s (256 k-points, spin-polarised, light settings) on 4 vCPUs (Intel Xeon), summing to 80 s.", "r²SCAN single point, 9 runs (spin-polarised): from 11 s (24 atoms, 128 k-points, light settings) to 74 s (24 atoms, 400 k-points) on 16 vCPUs (Intel Xeon), summing to 4.0 min.", "r²SCAN relaxation (12 atoms, 288 k-points, spin-polarised, 6 steps): 19 s on 16 vCPUs (Intel Xeon).", "r²SCAN single point, 4 runs (24 atoms, 128 k-points, spin-polarised, light settings): 96 s to 2.2 min each on 16 vCPUs (Intel Xeon), summing to 7.9 min.", "r²SCAN single point with band energies (12 atoms, 800 k-points, bands at 164 k-points, spin-polarised): 42 s on 16 vCPUs (Intel Xeon).", "Together these used 3.5 vCPU-hours."]}}